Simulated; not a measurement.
{"formula": "BaSe2", "space_group": "C2/c", "property": "point defect", "of": {"defect": "I on Se's site"}, "method": {"name": "HSE06 supercell at one k-point, with the atoms held where r²SCAN+rVV10 left them after a search in PBEsol, and corrected for its size", "program": "VASP 6.6.1, with our DFT code for the band gap and the permittivities, and pydefect 0.10.1 for the correction", "known_error": "Twenty donors' levels were 0.13 eV from measured ones on average, but the eight deeper than 0.1 eV were 0.3 off and the worst 1.2."}, "notes": ["Charges from +1 to −1 were calculated, in a supercell of 48 atoms whose images lie 9.9 Å apart. There, at one mean-value k-point, away from Γ, VASP relaxed eleven defect structures with PBEsol, and then, with r²SCAN+rVV10, the best at each charge that the defect held. A relaxation stops, often at its first step in the second functional, once it is predicted to gain under 4 meV more in the first or 8 meV in the second, and that gain is counted. One that runs out of steps may have up to 50 meV left. The size correction (after Kumagai and Oba) uses a static permittivity of 8.4 to 13.5 by axis.", "Only the nearest neighbours are listed, so longer bonds may be left out."], "caution": "Some of these results are doubtful; see the notes after them.", "structure": {"cell": {"a": 9.775, "b": 4.915, "c": 9.314, "beta": 117.87}, "sites": [["Ba", "4e", 0, 0.1279, 0.25], ["Se", "8f", 0.1567, 0.3711, 0.0271]], "relaxed_in": "r²SCAN+rVV10", "starting_structure": "a measured one from the Crystallography Open Database"}, "values": {"host_band_gap_eV": 1.64, "stable_charges": [1, -1], "transition_levels": [{"charges": "+1/-1", "above_valence_band_eV": 0.86, "below_conduction_band_eV": 0.78}]}, "ground_state": {"method": "r²SCAN+rVV10", "program": "our DFT code", "energy_above_hull_meV_per_atom": 11, "magnetic_order": "none"}, "notes_on_the_results": {"notes": ["VASP then ran HSE06 on four of the defect's structures and on the perfect cell, with the atoms held. Those are the states that were stable in r²SCAN or might become so, and the hybrid hasn't tested any other charge. The valence-band top is the perfect cell's highest level, moved by r²SCAN's step from its k-point to the true top, and the gap of 1.6 eV is HSE06's by our DFT code.", "As the Fermi level rises through the gap, the defect's charge goes from +1 to −1. (+1/−1) lies 0.86 eV above the valence-band top and 0.78 eV below the conduction-band bottom. It takes more than one electron at once (negative U), and there the charge 0 lies 0.57 eV higher.", "Counting from the valence-band top, the study from r²SCAN+rVV10's energies, in the same gap, has (+1/−1) at 0.73 eV.", "At a charge of +1, it has 2 Se at 3.39 to 3.44 Å and 4 Ba at 3.40 to 3.56 Å, where Se had 2 Se at 2.42 to 3.13 Å and 4 Ba at 3.26 to 3.37 Å, and lies 0.4 Å off the site, and one Se atom has moved 1.4 Å away from the defect's site. At a charge of −1, it has 2 Se at 3.12 to 3.15 Å and 4 Ba at 3.39 to 3.45 Å, where Se had 2 Se at 2.42 to 3.13 Å and 4 Ba at 3.26 to 3.37 Å.", "At a charge of −1 at least one starting structure didn't settle, or rearranged the whole cell, and is left out. Not every starting structure settled in the search for a distortion that traps a hole at a charge of −1, so a lower state at a charge of 0 may have been missed.", "The remaining notes are on the crystal's structure and ground state.", "At its size, the gap in r²SCAN+rVV10 is typically 20 to 40% too narrow, by our tests, and can be under half the real one."]}, "run_times": {"this_property": ["Our DFT code, r²SCAN single point, 2 runs (6 atoms): 7 s (60 k-points) and 14 s (240 k-points) on 4 vCPUs (AMD EPYC).", "Our DFT code, r²SCAN single point with band energies, 5 runs (6 atoms): from 6 s (60 k-points, bands at 15 k-points) to 15 s (60 k-points, bands at 103 k-points) on 4 vCPUs (AMD EPYC), summing to 53 s.", "Our DFT code, HSE06 single point with band energies (6 atoms, 81 k-points, bands at 7 k-points): 2.0 min on 16 vCPUs (AMD EPYC).", "Our DFT code, r²SCAN DFPT Γ-point phonons, permittivity and Born charges with their ground state (6 atoms, 120 k-points, 800-point k-mesh for the density and further k-points of its own for the field's response): 2.3 min on 16 vCPUs (AMD EPYC).", "pydefect, finite-size charge corrections, 21 runs: 2 to 5 s each on 4 vCPUs, summing to 57 s.", "Its runs, timed or not, include those on the perfect crystal, and the semilocal search for the defect's structures."]}}